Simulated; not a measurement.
{"formula": "Bi3FeO6", "space_group": "Cmc2_1", "property": "phonon spectrum", "method": {"name": "harmonic phonons by finite displacements in r²SCAN+U", "program": "Our DFT code for the forces and phonopy 4.13 for the interpolation, with our own scripts for the force constants and sums", "known_error": "In our tests of r²SCAN, 11 of 136 crystals with a measured structure had an imaginary mode, and in 7 crystals whose lowest mode was at 20i to 73i cm⁻¹, VASP's lay within 9 cm⁻¹ of it."}, "notes": ["The force constants are from frozen waves at 6 distinct wavevectors, on a superlattice that is at least 11 Å across.", "The LO–TO splitting is from Born charges and ε∞ found by perturbation theory in our DFT code with PBEsol+U, on the crystal as relaxed in PBEsol+U, with a U of 3.5 eV on Fe, so the longitudinal modes and the highest frequency are less sure than the rest.", "The optical frequencies at Γ are without the shift of the longitudinal modes.", "The zone's boundary is listed only where a wave doubles the cell.", "The dispersion's lines are in the reciprocal axes of the conventional cell, and run from Γ up to the wave that doubles the primitive cell. A point with * is interpolated, which is least sure for the lowest branches, and can make a real mode imaginary. At ζ = 0 the longitudinal modes have their shift for that direction.", "A negative frequency is an imaginary one.", "Wavevectors q are in the reciprocal axes of the conventional cell. After ≡ comes the shortest equivalent one.", "The vibrations are calculated without spin–orbit coupling, which can shift them with such heavy atoms.", "The remaining notes are on the crystal's structure and ground state.", "In our tests on oxides, the gap in r²SCAN with a U missed measured ones by 0.5 eV on average, and was about as often too wide as too narrow.", "With spin–orbit coupling a gap in r²SCAN+U is usually too narrow, so it needn't be nearer the real one than the gap without.", "r²SCAN+U can choose the wrong magnetic order, or give one to a crystal that really has none."], "caution": "Some of these results are doubtful; see the notes after them.", "structure": {"cell": {"a": 9.514, "b": 11.79, "c": 5.501}, "sites": [["Bi", "4a", 0, 0.1028, 0], ["Bi", "8b", 0.193, 0.3836, -0.0131], ["Fe", "4a", 0, 0.3062, 0.5401], ["O", "4a", 0, 0.2743, 0.2079], ["O", "4a", 0, 0.442, 0.72], ["O", "8b", 0.1526, 0.0342, 0.2521], ["O", "8b", 0.163, 0.2468, 0.701]], "relaxed_in": "r²SCAN+U (U = 2.5 eV on Fe)", "starting_structure": "a calculated one from the Alexandria database"}, "values": {"has_imaginary_modes": true, "most_imaginary_frequency_cm-1": -91, "most_imaginary_at": "Γ", "highest_frequency_cm-1": 650, "optical_frequencies_at_gamma_cm-1": [-91, -6, 58, 66, 68, 70, 80, 82, 84, 85, 89, 97, 101, 104, 117, 120, 136, 139, 145, 149, 169, 170, 176, 184, 191, 199, 218, 222, 229, 235, 242, 242, 246, 249, 257, 262, 270, 299, 313, 320, 354, 370, 376, 404, 449, 478, 487, 494, 506, 536, 537, 539, 552, 591, 595, 605, 618], "highest_longitudinal_frequency_at_gamma_cm-1": 650, "frequencies_at_zone_boundary_cm-1": {"q = (1, 0, 1/2)": [-29, -29, 54, 54, 56, 56, 69, 69, 71, 71, 99, 99, 106, 106, 108, 108, 115, 115, 126, 126, 144, 144, 154, 154, 184, 184, 195, 195, 213, 213, 213, 213, 245, 245, 264, 264, 267, 267, 291, 291, 298, 298, 328, 328, 395, 395, 413, 413, 490, 490, 492, 492, 532, 532, 544, 544, 614, 614, 624, 624], "q = (1/2, 1/2, 0)": [13, 26, 46, 48, 50, 51, 54, 61, 69, 70, 78, 88, 92, 94, 98, 101, 107, 126, 129, 130, 143, 150, 162, 169, 179, 185, 197, 197, 211, 220, 221, 224, 228, 242, 249, 261, 263, 269, 274, 282, 309, 333, 339, 353, 363, 378, 418, 446, 472, 491, 503, 510, 534, 548, 552, 580, 595, 604, 613, 617], "q = (1/2, 1/2, 1/2)": [28, 28, 57, 57, 62, 62, 68, 68, 70, 70, 85, 85, 91, 91, 102, 102, 115, 115, 128, 128, 135, 135, 160, 160, 175, 175, 195, 195, 204, 204, 221, 221, 237, 237, 263, 263, 274, 274, 286, 286, 301, 301, 338, 338, 394, 394, 418, 418, 483, 483, 499, 499, 517, 517, 562, 562, 612, 612, 625, 625], "q = (1, 0, 0) ≡ (0, 1, 0)": [31, 40, 49, 51, 58, 58, 60, 66, 69, 81, 82, 83, 86, 86, 101, 122, 123, 130, 131, 138, 145, 145, 149, 155, 175, 176, 191, 199, 203, 208, 228, 233, 249, 254, 254, 256, 266, 281, 286, 293, 305, 334, 334, 351, 368, 400, 403, 437, 464, 493, 498, 498, 535, 557, 562, 573, 578, 606, 614, 616], "q = (0, 0, 1/2)": [44, 44, 55, 55, 56, 56, 67, 67, 68, 68, 84, 84, 85, 85, 102, 102, 115, 115, 131, 131, 142, 142, 148, 148, 163, 163, 191, 191, 205, 205, 216, 216, 226, 226, 271, 271, 273, 273, 292, 292, 297, 297, 354, 354, 391, 391, 420, 420, 491, 491, 494, 494, 532, 532, 536, 536, 612, 612, 636, 636]}, "dispersion_cm-1": {"(ζ, 0, 0)": {"ζ = 0": [-79, -6, 0, 0, 0, 58, 66, 68, 73, 80, 84, 84, 85, 89, 101, 104, 117, 120, 136, 136, 139, 145, 169, 170, 174, 176, 191, 199, 215, 218, 222, 229, 235, 242, 243, 246, 249, 262, 270, 299, 313, 320, 330, 354, 370, 376, 431, 449, 478, 487, 494, 506, 537, 539, 552, 591, 595, 596, 605, 618], "ζ = 1/2*": [-19, 28, 37, 49, 49, 57, 59, 61, 74, 79, 80, 83, 86, 95, 97, 111, 115, 119, 127, 133, 150, 153, 163, 173, 175, 188, 194, 201, 208, 218, 223, 224, 237, 243, 246, 255, 263, 265, 282, 292, 306, 323, 334, 356, 359, 381, 430, 432, 473, 494, 500, 510, 535, 544, 555, 586, 595, 599, 613, 616], "ζ = 1": [31, 40, 49, 51, 58, 58, 60, 66, 69, 81, 82, 83, 86, 86, 101, 122, 123, 130, 131, 138, 145, 145, 149, 155, 175, 176, 191, 199, 203, 208, 228, 233, 249, 254, 254, 256, 266, 281, 286, 293, 305, 334, 334, 351, 368, 400, 403, 437, 464, 493, 498, 498, 535, 557, 562, 573, 578, 606, 614, 616]}, "(0, ζ, 0)": {"ζ = 0": [-91, -6, 0, 0, 0, 58, 66, 68, 70, 80, 82, 84, 85, 89, 97, 104, 108, 120, 136, 139, 143, 145, 149, 169, 170, 176, 184, 193, 199, 218, 229, 234, 240, 242, 242, 246, 257, 260, 270, 299, 313, 320, 353, 354, 370, 394, 404, 449, 478, 487, 494, 519, 536, 539, 552, 580, 591, 599, 605, 619], "ζ = 1/2*": [-29, 15, 26, 32, 40, 58, 59, 64, 68, 79, 82, 86, 90, 91, 95, 108, 120, 122, 133, 137, 138, 147, 147, 163, 167, 178, 193, 203, 208, 210, 217, 235, 236, 246, 252, 254, 261, 265, 281, 296, 302, 329, 347, 353, 369, 398, 404, 443, 469, 492, 494, 506, 538, 552, 559, 572, 583, 605, 610, 620], "ζ = 1": [31, 40, 49, 51, 58, 58, 60, 66, 69, 81, 82, 83, 86, 86, 101, 122, 123, 130, 131, 138, 145, 145, 149, 155, 175, 176, 191, 199, 203, 208, 228, 233, 249, 254, 254, 256, 266, 281, 286, 293, 305, 334, 334, 351, 368, 400, 403, 437, 464, 493, 498, 498, 535, 557, 562, 573, 578, 606, 614, 616]}, "(0, 0, ζ)": {"ζ = 0": [-91, -6, 0, 0, 0, 62, 66, 68, 70, 82, 82, 84, 85, 89, 97, 101, 104, 117, 120, 136, 139, 146, 149, 169, 175, 184, 191, 199, 208, 218, 222, 235, 239, 242, 246, 249, 257, 262, 270, 270, 313, 320, 345, 354, 376, 404, 413, 449, 478, 491, 494, 506, 536, 537, 540, 552, 595, 605, 618, 650], "ζ = 1/4*": [-39, 29, 31, 39, 51, 63, 65, 70, 74, 77, 80, 85, 85, 89, 93, 97, 104, 121, 121, 129, 141, 144, 147, 157, 169, 182, 193, 197, 198, 207, 225, 228, 229, 231, 262, 263, 267, 271, 272, 288, 293, 313, 344, 369, 370, 403, 414, 438, 482, 492, 494, 498, 532, 537, 539, 545, 607, 611, 617, 648], "ζ = 1/2": [44, 44, 55, 55, 56, 56, 67, 67, 68, 68, 84, 84, 85, 85, 102, 102, 115, 115, 131, 131, 142, 142, 148, 148, 163, 163, 191, 191, 205, 205, 216, 216, 226, 226, 271, 271, 273, 273, 292, 292, 297, 297, 354, 354, 391, 391, 420, 420, 491, 491, 494, 494, 532, 532, 536, 536, 612, 612, 636, 636]}}, "density_of_states": {"bin_width_cm-1": 40, "percent_of_modes": [3, 13, 12, 10, 7, 10, 8, 5, 4, 3, 3, 2, 6, 5, 2, 6, 0], "percent_imaginary": 0.9}, "mean_frequency_cm-1": null, "zero_point_energy_meV_per_atom": null, "vibrational_entropy_J_per_K_mol_atoms": null, "isochoric_heat_capacity_J_per_K_mol_atoms": null}, "ground_state": {"method": "r²SCAN+U", "program": "our DFT code", "energy_above_hull_meV_per_atom": 70, "magnetic_order": "antiferromagnetic"}, "notes_on_the_results": {"notes": ["There are imaginary modes at 2 of the 6 wavevectors that were calculated. The lowest calculated mode is 91i cm⁻¹ at Γ. It has 73% of its kinetic energy on O and 22% on Bi. O moves furthest. So the crystal would distort at 0 K, unless zero-point motion prevents it. Heat can make such a structure stable, which harmonic phonons can't show.", "The sums over the modes don't count as values, since they need every mode to be real. With every imaginary mode, which is 0.9% of all, taken as a real one of the same size, the sums over the zone give a mean frequency of 257 cm⁻¹, a zero-point energy of 47.8 meV per atom, and at 298 K an entropy of 29.0 and a heat capacity of 21.2 J/(K·mol of atoms). The lowest gap in the spectrum runs from 449 to 464 cm⁻¹.", "The forces are those of its calculated antiferromagnetic order at 0 K."]}, "run_times": {"this_property": ["Our DFT code, r²SCAN+U single point, 146 runs (spin-polarised): from 32 s (20 atoms, 96 k-points) to 6.2 min (40 atoms, 48 k-points) on 16 vCPUs (AMD EPYC), summing to 4.6 h.", "Our DFT code, PBEsol+U single point, 2 runs (20 atoms, spin-polarised): 13 s (32 k-points) and 2.5 min (128 k-points) on 4 vCPUs.", "Our DFT code, PBEsol+U relaxation (20 atoms, 32 k-points, spin-polarised, 8 steps): 74 s on 4 vCPUs (Intel Xeon 6975P-C).", "Our DFT code, PBEsol+U single point with band energies, 3 runs (20 atoms, 128 k-points, spin-polarised): from 65 s (bands at 17 k-points) to 4.3 min (bands at 77 k-points) on 4 vCPUs (Intel Xeon), summing to 7.3 min.", "Our DFT code, PBEsol+U DFPT permittivity and Born charges with their ground state (20 atoms, 54 k-points, 360-point k-mesh for the field's response in a reduced basis, spin-polarised): 10 min on 32 vCPUs (AMD EPYC).", "phonopy, phonon spectrum and thermal properties from given force constants (20 atoms): 7 s on 4 vCPUs (Intel Xeon).", "phonopy, phonon density of states from given force constants (20 atoms): 5 s on 4 vCPUs (Intel Xeon).", "phonopy, phonon dispersion from given force constants (20 atoms): 3 s on 4 vCPUs (Intel Xeon).", "Together these used 80 vCPU-hours."]}}